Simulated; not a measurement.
{"step": "CH3CHC* → CH2CHC* + H*", "face": "γ-TiAl(110)", "about": "Part of a network of reactions for the thermal atomic layer deposition of TiAl on itself. The slab was cut from the crystal at rev-vdW-DF2's lattice (a = 2.808, c = 4.064 Å), and is 8.4 Å thick, with its lowest 57% of atoms held and Al outermost. Its indices are those of the usual four-atom cell, whose a is √2 times that one. In rev-vdW-DF2 it had the lowest surface energy, by only 1 to 3%, of 8 endings of 5 low-index faces that aren't polar, each in its smallest cell, at chemical potentials midway between those of the film's equilibria with its two neighbouring solids. In rev-vdW-DF2's tests of this slab with Cl, CO and an adatom, a finer k-mesh than the energies' moved an energy of adsorption by up to 0.02 eV (1.3%), a wider cell (where the site was the same) by 0.02 eV (1.4%), and more held layers by 0.09 eV (6.0%), where the percentages are of those energies' mean size. The film is taken to be this form of the crystal, though it may grow in another, or be amorphous. The clean slab has no moment in rev-vdW-DF2, but r²SCAN+rVV10 has a magnetic state that is 5 meV an atom lower, which isn't used.", "method": "Plane-wave PAW DFT in our DFT code. rev-vdW-DF2 made the structures and vibrations, from starts that learned potentials proposed, and r²SCAN+rVV10, optB88-vdW and RPBE are single points on those structures. optB88-vdW is close kin to rev-vdW-DF2, so their agreement shows little, and RPBE has no dispersion, so it binds large fragments too weakly. A star marks what is adsorbed. Each fragment is alone in its cell on a clean face, where a film that grows is crowded and rough. Energies are electronic, with no zero-point energy unless they say so. The slab is Al48Ti36, with its lowest 48 atoms held, in a cell of 1.37 nm² by 25 Å, with a dipole correction. Its k-mesh is 2×2 shifted for structures and 3×3 for energies, which are extrapolated from a Gaussian smearing of 0.2 eV. Each energy had a search for lower electronic states. rev-vdW-DF2's also tested for a magnet, and the other methods have spin only where it found one. Wavenumbers are with the slab held still, so by the reduced mass the stretch of a bond to one of its atoms is too low, by up to about half where that atom is much the lighter. Reactants and products are each at their lowest found, and apart, from runs that aren't among those timed here. Atoms count as bonded within 1.22 times the sum of their covalent radii plus 0.1 Å, and hollows of different stacking aren't told apart.", "search": "The learned potential PET-MAD began 18 scans and 40 guesses with the bonds half made, and refined the lowest, which it also tried at 24 other places. Another learned potential climbed from 32 copies of the lowest tops. DFT tried 4 of the lowest paths, and a lower one may exist. Moves between sites and conformers are taken to be faster than the step. One calculator jumped between all these structures, which is the likely cause of any warning on its trajectory's energy.", "known_errors": ["Against 15 barriers of small molecules on Ru, Rh, Ir and NiAl, derived from measurements (three are those of functionals that match molecular beams, one of them RPBE), the mean absolute error was 0.41 eV (46% of the mean size) in rev-vdW-DF2, 0.50 (55%) in r²SCAN+rVV10, 0.35 (39%) in optB88-vdW and 0.16 (18%) in RPBE. On average rev-vdW-DF2 put the 7 from the gas 0.56 eV (77%) too low, the 5 splittings on the surface 0.29 eV (31%) too low and the 3 recombinations 0.28 eV (22%) too high. In rev-vdW-DF2, 29 differences between them of over 0.2 eV (0.87 on average) were 58% off, and 86% had the right sign. So rev-vdW-DF2 missed our pass mark (0.2 eV and 25%, with differences under 50% off and 85% right in sign). RPBE met it. Trends between faces are barely tested. No measured case had a halogen, a precursor or a large ligand, or was on Mo or a silicide.", "A random 162 steps were searched again on PET-MAD alone, about three times as hard and from another seed. In rev-vdW-DF2 its top was over 0.1 eV lower (about 14% of a typical barrier) in 24, and that much higher in 11. Only 10 of the lower ones were converged saddles that lead to the products, and those were at most 0.5 eV lower.", "As a test of the program alone, VASP made r²SCAN+rVV10 single points on the same structures for 1099 steps of smaller fragments without spin. Its barriers differed from our DFT code's by a mean 0.004 eV (0.6% of their mean size), and by at most 0.03."], "outcome": "The top is a saddle that was converged on DFT's forces, with a negative curvature along its mode. DFT relaxations from its two sides gave the structures before and after it. Those could stop at 0.05 eV/Å, so either may be a shelf and no true minimum.", "top_above_the_reactants_eV": {"rev-vdW-DF2": 1.16, "r²SCAN+rVV10": 1.25, "optB88-vdW": 1.15, "RPBE": 1.24, "range": "0.10 eV, 8% of their mean size (0.10 eV without RPBE)"}, "reaction_energy_eV": {"rev-vdW-DF2": -0.02, "r²SCAN+rVV10": -0.06, "optB88-vdW": -0.01, "RPBE": 0.09, "range": "0.15 eV, of values near zero (0.05 eV without RPBE)", "signs": "differ, but only by RPBE's"}, "rates": {"about": "By transition-state theory, at kT/h over the highest in free energy of the top and the two sides, with no tunnelling, diffusion or count of equivalent paths. Where two fragments meet, a constant is per site, and is to be multiplied by both coverages. The adsorbate's atoms vibrate harmonically on a rigid slab, with imaginary modes and those under 50 cm⁻¹ raised to that, which understates the entropy of what is loosely bound.", "°C": [200, 300, 400], "forward": {"rev-vdW-DF2_zero_point_change_to_the_top_eV": -0.16, "rev-vdW-DF2_prefactor_over_the_top_at_300_°C_per_s": "4.3e+12", "log10_rate_constant_per_s": {"rev-vdW-DF2": [2.0, 3.9, 5.3], "r²SCAN+rVV10": [1.1, 3.1, 4.6], "optB88-vdW": [2.1, 4.0, 5.3], "RPBE": [1.1, 3.2, 4.6], "range": [1.0, 0.9, 0.7], "range_without_RPBE": [1.0, 0.9, 0.7]}}, "backward": {"rev-vdW-DF2_zero_point_change_to_the_top_eV": -0.05, "rev-vdW-DF2_prefactor_over_the_top_at_300_°C_per_s": "1.0e+13", "log10_rate_constant_per_s": {"rev-vdW-DF2": [0.9, 3.1, 4.6], "r²SCAN+rVV10": [-0.4, 2.0, 3.7], "optB88-vdW": [1.1, 3.2, 4.7], "RPBE": [1.3, 3.4, 4.8], "range": [1.7, 1.4, 1.1], "range_without_RPBE": [1.5, 1.2, 1.0]}}}, "in_rev-vdW-DF2": {"apart": {"CH3CHC*": "C to 2 Al and 2 Ti; C to 1 Al", "CH2CHC*": "C to 2 Al and 2 Ti; C to 1 Al (×2)", "H*": "H to 1 Al and 2 Ti"}, "along_the_path": {"before": {"eV_against_the_top_on_the_structures_mesh": -1.16, "parting_C4–H7_Å": 1.1, "bonded": "C to 2 Al and 2 Ti; C to 1 Al"}, "top": {"eV_against_the_top_on_the_structures_mesh": 0.0, "parting_C4–H7_Å": 1.79, "bonded": "C to 2 Al and 2 Ti; C to 1 Al; H to 1 Al"}, "after": {"eV_against_the_top_on_the_structures_mesh": -0.34, "parting_C4–H7_Å": 3.56, "bonded": "C to 2 Al and 2 Ti; C to 1 Al; H to 1 Al"}}, "at_the_top": {"bonds_to_the_slab_Å": {"C1–Ti(s)": [2.08, 2.22], "C1–Al(s)": [2.08, 2.1], "C2–Al(s)": [2.46], "H7–Al(s)": [1.72]}, "own_bonds_Å": {"C1–C2": 1.46, "C2–H3": 1.1, "C2–C4": 1.39, "C4–H5": 1.09, "C4–H6": 1.09}, "bader_charge_e": -2.33, "bader_charges_e": {"C1": -1.7, "C2": -0.15, "H3": 0.01, "C4": -0.05, "H5": 0.04, "H6": 0.03, "H7": -0.52}, "work_function_eV": {"clean": 4.29, "with_it": 4.2}, "d_band_centre_of_the_bonded_atoms_when_clean_eV": 1.13, "largest_move_of_a_slab_atom_Å": 0.18, "wavenumbers_cm-1": "692i 96 154 210 277 318 453 537 644 670 846 933 960 1097 1155 1254 1356 1464 2970 3015 3113", "structure_Å": "C1 0.00 0.00 0.34; C2 -0.30 0.04 1.77; H3 -0.60 -0.88 2.29; C4 -0.32 1.22 2.50; H5 -0.62 1.21 3.55; H6 0.27 2.08 2.17; H7 -1.61 2.19 1.73; Ti(s) 0.05 -1.50 -1.30; Ti(s) 0.03 1.26 -1.31; Al(s) 2.08 -0.10 0.07; Al(s) -2.05 -0.15 0.05; Al(s) -2.05 2.74 0.17"}}, "run_times": ["a search for a fragment's poses with the learned potential PET-MAD (91 atoms): 494 s on 16 vCPUs (AMD EPYC).", "a search for a step's saddles with the learned potential PET-MAD (91 atoms): 971 s on 16 vCPUs (AMD EPYC).", "rev-vdW-DF2 search for a saddle and its ends in our DFT code, with the learned potential PET-MAD choosing the steps, 2 runs (91 atoms): 1,457 to 5,758 s each on 16 vCPUs (AMD EPYC, Intel Xeon).", "rev-vdW-DF2 relaxation of a slab in our DFT code (84 atoms): 24 s on 16 vCPUs (AMD EPYC).", "rev-vdW-DF2 single point on a slab in our DFT code, with a search for lower electronic states, 3 runs (84 to 91 atoms): 22 to 597 s each on 16 vCPUs (AMD EPYC, Intel Xeon).", "r²SCAN+rVV10 single point on a slab in our DFT code, with a search for lower electronic states, 2 runs (84 to 91 atoms): 85 to 312 s each on 16 vCPUs (AMD EPYC, Intel Xeon).", "optB88-vdW single point on a slab in our DFT code, with a search for lower electronic states, 2 runs (84 to 91 atoms): 35 to 61 s each on 16 vCPUs (AMD EPYC).", "RPBE single point on a slab in our DFT code, with a search for lower electronic states, 2 runs (84 to 91 atoms): 26 to 42 s each on 16 vCPUs (AMD EPYC).", "searches for saddles and their ends with a learned potential, and not DFT (91 atoms): 7 s on one shared H100.", "rev-vdW-DF2 force constants of an adsorbate by finite differences in our DFT code, 2 runs (91 atoms): 278 to 437 s each on 16 vCPUs (AMD EPYC)."]}